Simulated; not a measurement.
{"formula": "AgAu5Al4", "space_group": "Immm", "property": "orbital make-up of the electronic states", "method": {"name": "r²SCAN, with Löwdin's projections of the states", "program": "our DFT code", "known_error": "In our tests on 61 crystals, our DFT code and VASP agreed within 0.05 eV on a centre and 1 point on a share nine times in ten, but another choice of orbitals often changes a share by 10 to 60% of itself, and typically moves a centre by 0.1 eV, or by 0.3 for an early metal's d and 0.7 for a metal's p."}, "notes": ["Our DFT code projects the states on free atoms' orbitals, made orthogonal by Löwdin's method, and our own script averages over energy, so counts and shares are approximate.", "A shell's centre is the mean energy of the middle 80% of its filled states, over all its element's atoms, and its marks are the means around their 10% and 90% points. Its count includes its share of the bonds, so a formally empty shell has one too.", "Energies are from the Fermi level, and states are counted down to −12 eV, or −17 for Al 3p. A shell may have gaps between its marks, so its centre is a mean and needn't be a level. Weight in a distant band can pull a mark far out, and the centre too.", "Densities of states are of both spins, and are converged to about 5%, except beside narrow peaks and in dips. Those at the Fermi level are averaged over about 0.1 eV, so beside a steep edge they take in its tail.", "The rest of the states lies in shells that aren't named, such as most elements' outer s, or in no orbital, as between the atoms. Most metals' empty p shells aren't projected on, so their neighbours' counts and shares take in part of that weight.", "These states are calculated without spin–orbit coupling, which would split Au 5d."], "structure": {"cell": {"a": 2.865, "b": 10.337, "c": 11.862}, "sites": [["Ag", "2a", 0, 0, 0], ["Au", "2c", 0.5, 0.5, 0], ["Au", "8l", 0, 0.3266, 0.338], ["Al", "4g", 0, 0.2852, 0], ["Al", "4i", 0, 0, 0.2765]], "relaxed_in": "r²SCAN", "starting_structure": "a calculated one from the Alexandria database"}, "values": {"filled_shells": {"Ag 4d": {"electrons_per_atom": 9.9, "centre_eV": -4.78, "lower_mark_eV": -6.4, "upper_mark_eV": -3.3}, "Au 5d": {"electrons_per_atom": 9.6, "centre_eV": -5.31, "lower_mark_eV": -6.9, "upper_mark_eV": -3.5}, "Al 3p": {"electrons_per_atom": 2.3, "centre_eV": -4.06, "lower_mark_eV": -8.0, "upper_mark_eV": -0.6}}, "states_at_the_fermi_level_per_eV_per_atom": 0.28, "mean_states_per_eV_per_atom_in_ranges_from_the_fermi_level": {"−1.5 to 0 eV": 0.33, "−0.3 to 0 eV": 0.3, "0 to 0.3 eV": 0.31, "0 to 1.5 eV": 0.28}, "shares_at_the_fermi_level_percent": {"Al 3p": 53, "Au 5d": 12, "Ag 4d": 1, "the rest": 33}, "states_at_the_fermi_level_per_eV_per_atom_of_its_element": {"Ag 4d": 0.042, "Au 5d": 0.07, "Al 3p": 0.38}}, "ground_state": {"method": "r²SCAN", "program": "our DFT code", "energy_above_hull_meV_per_atom": 111, "magnetic_order": "none"}, "notes_on_the_results": {"notes": ["Within 1.5 eV of the Fermi level the density of states, per eV and atom and averaged over about 0.1 eV, is highest (0.36) at −1.20 eV. Within 1.5 eV of the Fermi level it is lowest (0.22) at the upper end of that range."]}, "run_times": {"this_property": ["Our DFT code, r²SCAN single point with density of states (10 atoms, 13×13×13 k-mesh, 24×24×24 k-mesh for the density of states): 2.2 min on 16 vCPUs (Intel Xeon)."]}}